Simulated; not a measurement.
{"formula": "BaCl2·H2O", "space_group": "Pnma", "property": "dielectric response", "method": {"name": "r²SCAN perturbation theory, at 0 K", "program": "dft"}, "notes": ["Harmonic stretches of bonds to H lie several per cent above the real ones.", "Any group that turns in the real crystal, and would add to the static permittivity, is held here in one orientation.", "The indices and the reflectance, at normal incidence, hold well below the gap and above the vibrations, and the polarisability is by Clausius and Mossotti's relation. A single permittivity is a mean over directions, and the single index and the reflectance follow from the mean electronic permittivity. The principal indices are listed lowest first, and the birefringence is their spread.", "Tensors have x along a and y in the plane of a and b, and a Born tensor is that of the atom at its site's listed position, with a row for each direction of the field. An element's sites are numbered in the structure's order.", "The listed frequencies are harmonic, at Γ and transverse, with each degenerate set given once. Stability away from Γ wasn't calculated.", "The remaining notes are on the crystal's structure and ground state.", "The gap in r²SCAN is typically 20 to 30% too narrow, by our tests."], "structure": {"cell": {"a": 11, "b": 4.515, "c": 9.124}, "sites": [["Ba", "4c", 0.1916, 0.25, 0.1013], ["O", "4c", 0.1535, 0.25, 0.5912], ["H", "4c", 0.0824, 0.25, 0.6551], ["H", "4c", 0.1185, 0.25, 0.494], ["Cl", "4c", 0.3783, 0.25, 0.8297], ["Cl", "4c", 0.3967, 0.25, 0.377]], "relaxed_in": "r²SCAN", "starting_structure": "a calculated one from the Materials Project"}, "values": {"static_permittivity": 8.73, "electronic_permittivity": 2.78, "ionic_permittivity": 5.95, "refractive_index": 1.67, "principal_refractive_indices": [1.663, 1.67, 1.671], "birefringence": 0.008, "reflectance_below_the_gap": 0.063, "electronic_polarisability_Å3_per_formula_unit": 10.1, "static_permittivity_tensor": [[7.73, 0, 0], [0, 11.5, 0], [0, 0, 7.02]], "electronic_permittivity_tensor": [[2.79, 0, 0], [0, 2.79, 0], [0, 0, 2.77]], "born_charges_e": [{"site": "Ba", "mean": 2.57, "tensor": [[2.44, 0, 0.03], [0, 2.72, 0], [-0.01, 0, 2.53]]}, {"site": "O", "mean": -1.1, "tensor": [[-1.18, 0, 0.26], [0, -1.18, 0], [0.13, 0, -0.95]]}, {"site": "H1", "mean": 0.58, "tensor": [[0.94, 0, -0.21], [0, 0.37, 0], [-0.12, 0, 0.43]]}, {"site": "H2", "mean": 0.47, "tensor": [[0.32, 0, -0.07], [0, 0.59, 0], [-0.08, 0, 0.49]]}, {"site": "Cl1", "mean": -1.26, "tensor": [[-1.17, 0, 0.1], [0, -1.3, 0], [0.06, 0, -1.3]]}, {"site": "Cl2", "mean": -1.26, "tensor": [[-1.35, 0, -0.03], [0, -1.2, 0], [-0.04, 0, -1.21]]}], "infrared_active_frequencies_cm-1": [54, 65, 104, 107, 118, 121, 122, 132, 139, 144, 160, 167, 183, 188, 190, 257, 258, 360, 365, 372, 599, 1621, 1633, 3565, 3575, 3743, 3744], "permittivity_that_each_adds": [0.11, 0.42, 2.04, 0.31, 0.08, 1.03, 0.43, 0.58, 0.01, 0.06, 0.01, 0.09, 0.04, 0.17, 0.01, 0.01, 0.0, 0.27, 0.14, 0.0, 0.11, 0.02, 0.0, 0.01, 0.0, 0.0, 0.0], "other_optical_frequencies_cm-1": [33, 35, 42, 46, 70, 70, 91, 100, 104, 106, 109, 119, 122, 128, 129, 131, 133, 135, 152, 154, 172, 178, 180, 184, 188, 189, 254, 256, 359, 359, 377, 377, 405, 599, 613, 613, 1628, 1629, 3560, 3564, 3737, 3737], "highest_polar_longitudinal_frequency_cm-1": 3749}, "ground_state": {"method": "r²SCAN", "program": "dft", "energy_above_hull_meV_per_atom": 1, "magnetic_order": "none"}, "notes_on_the_results": {"notes": ["Of the 5.95 that the ions add to the mean permittivity, 2.04 comes from the vibration at 104 cm⁻¹ (kinetic energy 76% Cl and 14% Ba), 1.03 from that at 121 cm⁻¹ (73% Cl and 26% Ba) and 0.58 from that at 132 cm⁻¹ (39% Cl, 36% Ba and 20% O). The lowest vibration that adds 0.1 or more is at 54 cm⁻¹ (83% Ba), and adds 0.11. The polar vibrations' mean frequency, weighted by what each adds and taken over inverse squares, is 108 cm⁻¹.", "The lowest optical vibration's kinetic energy is 68% Ba and 23% Cl, and the highest one's 94% H.", "The structure's symmetry forbids piezoelectricity."], "on_the_method": {"known_error": "In our tests against measurements, in r²SCAN, electronic permittivities of main-group and closed-shell compounds were typically 4% too high (65 crystals), and static ones under 20 were 4% off (85, mostly measured at room temperature), but no tested crystal was molecular or hydrogen-bonded."}}, "run_times": {"this_property": ["r²SCAN DFPT Γ-point phonons, permittivity and Born charges with their ground state (24 atoms, 24 k-points, further k-points of its own for the field's response): 49 s on 16 vCPUs (AMD EPYC)."]}}